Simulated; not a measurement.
{"formula": "AgPtIO6", "space_group": "P-31c", "property": "orbital make-up of the electronic states", "method": {"name": "r²SCAN, with Löwdin's projections of the states", "program": "our DFT code", "known_error": "In our tests on 61 crystals, our DFT code and VASP agreed within 0.05 eV on a centre and 1 point on a share nine times in ten, but another choice of orbitals often changes a share by 10 to 60% of itself, and typically moves a centre by 0.1 eV, or by 0.3 for an early metal's d and 0.7 for a metal's p."}, "notes": ["Our DFT code projects the states on free atoms' orbitals, made orthogonal by Löwdin's method, and our own script averages over energy, so counts and shares are approximate.", "A shell's centre is the mean energy of the middle 80% of its filled states, over all its element's atoms, and its marks are the means around their 10% and 90% points. Its count includes its share of the bonds, so a formally empty shell has one too.", "What a shell has below the lowest energy that is counted, as in the 2s bands of N, O and F, is left out, so its count can be short.", "Energies are from the valence-band top, and states are counted down to −12 eV. A shell may have gaps between its marks, so its centre is a mean and needn't be a level. Weight in a distant band can pull a mark far out, and the centre too.", "The shares of the highest filled and the lowest empty state are means over any states that are degenerate with them. Those within 0.3 eV can differ, since a flatter band nearby can outweigh that state.", "These states are calculated without spin–orbit coupling, which would split I 5p and Pt 5d.", "The remaining notes are on the crystal's structure and ground state.", "r²SCAN puts Cu's and Ag's filled d levels too high, so such a compound's gap is typically 0.8 to 1.5 eV too narrow, and can close."], "caution": "Some of these results are doubtful; see the notes after them.", "values": {"filled_shells": {"Ag 4d": {"electrons_per_atom": 9.8, "centre_eV": -1.33, "lower_mark_eV": -3.2, "upper_mark_eV": -0.3}, "Pt 5d": {"electrons_per_atom": 7.6, "centre_eV": -4.13, "lower_mark_eV": -7.5, "upper_mark_eV": -1.0}, "I 5p": {"electrons_per_atom": 1.6, "centre_eV": -7.5, "lower_mark_eV": -8.3, "upper_mark_eV": -3.4}, "O 2p": {"electrons_per_atom": 4.8, "centre_eV": -4.06, "lower_mark_eV": -7.3, "upper_mark_eV": -1.3}}, "shares_within_0.3_eV_of_the_valence_band_top_percent": {"Ag 4d": 58, "O 2p": 30, "Pt 5d": 8, "I 5p": 1, "the rest": 4}, "shares_within_0.3_eV_of_the_conduction_band_bottom_percent": {"O 2p": 44, "Pt 5d": 6, "Ag 4d": 1, "the rest": 49}, "shares_of_the_highest_filled_state_percent": {"Ag 4d": 57, "O 2p": 33, "Pt 5d": 6, "I 5p": 1, "the rest": 2}, "shares_of_the_lowest_empty_state_percent": {"O 2p": 39, "Pt 5d": 6, "Ag 4d": 1, "the rest": 54}}, "structure": {"cell": {"a": 5.199, "c": 10.242}, "sites": [["Ag", "2b", 0, 0, 0], ["Pt", "2c", "1/3", "2/3", 0.25], ["I", "2d", "2/3", "1/3", 0.25], ["O", "12i", 0.0125, 0.3709, 0.6461]], "relaxed_in": "r²SCAN", "starting_structure": "a calculated one from the Alexandria database"}, "ground_state": {"method": "r²SCAN", "program": "our DFT code", "energy_above_hull_meV_per_atom": 8, "magnetic_order": "none"}, "notes_on_the_results": {"notes": ["The rest of the states lies in shells that aren't named, such as most elements' outer s, or in no orbital, as between the atoms. At the conduction-band bottom it is so large that the named shells are a poor description. Most metals' empty p shells aren't projected on, so their neighbours' counts and shares take in part of that weight."]}, "run_times": {"this_property": ["Our DFT code, r²SCAN single point with density of states (18 atoms, 108 k-points, 864-point k-mesh for the density of states): 30 s on 16 vCPUs (Intel Xeon)."]}}